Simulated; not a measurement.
{"formula": "In2GeSe", "space_group": "I-42d", "property": "spin–orbit splittings at the band edges", "method": {"name": "r²SCAN with spin–orbit coupling", "program": "dft", "known_error": "In our tests on 11 semiconductors with no atom heavier than tellurium, r²SCAN's split-off energies were typically 5% under the measured ones (in Carrier and Wei, arXiv:cond-mat/0403409), while its gaps are usually too narrow, and its spin splittings have had only one test against measurement (Sakano et al., arXiv:1205.3005)."}, "notes": ["The bands, and so the gap, were made self-consistent with spin–orbit coupling, with no atom moved."], "caution": "Some of these results are doubtful; see the notes after them.", "structure": {"cell": {"a": 6.122, "c": 12.458}, "sites": [["In", "8d", 0.2283, 0.25, 0.125], ["Ge", "4a", 0, 0, 0], ["Se", "4b", 0, 0, 0.5]], "relaxed_in": "r²SCAN+rVV10", "starting_structure": "a calculated one from the Alexandria database"}, "values": {"r²SCAN_gap_without_the_coupling_eV": 0.24, "r²SCAN_gap_with_the_coupling_eV": 0.15, "valence_top_at": "Γ", "conduction_bottom_at": "Γ", "valence_spin_splitting_meV": 4, "conduction_spin_splitting_meV": 0, "conduction_spin_splitting_coefficient_α_eV_Å": 0.79}, "ground_state": {"method": "r²SCAN+rVV10", "program": "dft", "energy_above_hull_meV_per_atom": 15, "magnetic_order": "none"}, "notes_on_the_results": {"notes": ["In so narrow a gap the coupling may have inverted the bands, which this calculation doesn't check.", "r²SCAN's gap with the coupling, 0.15 eV, is well under HSE06's with spin–orbit coupling, 0.39, which can make the spin splittings many times too large.", "Without the coupling, neither edge is a threefold level that lies clear of the other bands, so no split-off energy is given.", "Spins at the valence edge: the band's two branches lie 4.2 meV apart. At Γ another level lies only 18 meV away, so no one linear coefficient describes it. In the directions that were tried, a step of 0.004 Å⁻¹ parts the two levels nearest the gap as an α of up to 0.78 eV Å would, which doesn't count.", "Spins at the conduction edge: the band's two branches lie within 1 meV of each other. Near Γ they part by 2αk, with a linear coefficient α of 0.79 eV Å across [0 0 1] and next to nothing along it. The spins turn the opposite way to k as k goes round the point, in Dresselhaus's pattern. Their component along any one axis makes up at most 50% of their squared length, with each direction of k weighted by its splitting squared. By the same measure, Rashba's pattern makes up 0%.", "The remaining notes are on the crystal's structure and ground state.", "In r²SCAN+rVV10, a gap as narrow as this crystal's is often half the real one, or less."]}, "run_times": {"this_property": ["r²SCAN single point, 2 runs (8 atoms): 6 s (36 k-points) and 12 s (200 k-points) on 4 vCPUs (AMD EPYC).", "r²SCAN single point with band energies, 3 runs (8 atoms, 5×5×5 k-mesh): from 10 s (bands at 4 k-points) to 19 s (bands at 70 k-points) on 4 vCPUs (AMD EPYC), summing to 40 s.", "r²SCAN+SOC single point with band energies (8 atoms, 75 k-points, with a search for the band edges over many further k-points): 24 s on 16 vCPUs (AMD EPYC).", "Together these used 10 vCPU-minutes."]}}